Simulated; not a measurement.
{"formula": "YTaON2", "space_group": "Pnma", "property": "spin–orbit splittings at the band edges", "method": {"name": "r²SCAN with spin–orbit coupling", "program": "dft", "known_error": "In our tests on 11 semiconductors with no atom heavier than tellurium, r²SCAN's split-off energies were typically 5% under the measured ones (in Carrier and Wei, arXiv:cond-mat/0403409), while its gaps are usually too narrow, and its spin splittings have had only one test against measurement (Sakano et al., arXiv:1205.3005)."}, "notes": ["The bands, and so the gap, were made self-consistent with spin–orbit coupling, with no atom moved.", "The crystal has an inversion, which with time reversal keeps every level twofold, so no band's spins are split.", "The remaining notes are on the crystal's structure and ground state.", "The gap in r²SCAN is typically 20 to 30% too narrow, by our tests.", "With spin–orbit coupling a gap in r²SCAN is usually too narrow, so it needn't be nearer the real one than the gap without."], "caution": "Some of these results are doubtful; see the notes after them.", "values": {"r²SCAN_gap_without_the_coupling_eV": 1.46, "r²SCAN_gap_with_the_coupling_eV": 1.3, "valence_top_at": "Γ", "conduction_bottom_at": "Γ", "valence_spin_splitting_meV": 0, "valence_spin_splitting_coefficient_α_eV_Å": 0, "conduction_split_off_energy_eV": 0.19, "conduction_spin_splitting_meV": 0, "conduction_spin_splitting_coefficient_α_eV_Å": 0}, "measured": ["Measured on YTaN2O (alloy, Pnma): band gap 2.1 eV (diffuse reflectance)."], "structure": {"cell": {"a": 5.697, "b": 7.809, "c": 5.507}, "sites": [["Y", "4c", 0.0545, 0.25, 0.4768], ["Ta", "4a", 0, 0, 0], ["O", "4c", 0.4642, 0.25, 0.6137], ["N", "8d", 0.2087, 0.5588, 0.7078]], "relaxed_in": "r²SCAN", "starting_structure": "a calculated one from the Open Quantum Materials Database"}, "ground_state": {"method": "r²SCAN", "program": "dft", "energy_above_hull_meV_per_atom": 51, "magnetic_order": "none"}, "notes_on_the_results": {"notes": ["Without the coupling, the valence edge at Γ has three levels within 68 meV. With it, the second pair of levels there lies 49 meV lower than the first, and the third 218 meV lower. The closest fit to one threefold level has a split-off energy of 187 meV. That doesn't count as a value, since without the coupling another level lies only 285 meV beyond them, and may be among those pairs.", "Without the coupling, the conduction edge at Γ has three levels within 145 meV. With it, the second pair of levels there lies 151 meV higher than the first, and the third 281 meV higher. That fits one threefold level which the crystal field has split, with a split-off energy of 188 meV, though the levels' orbitals weren't examined.", "The remaining notes are on the crystal's structure and ground state.", "Another structure of this formula, one built by analogy with a form of LaTaON₂, in space group P1, lies 48 meV per atom below the crystal."]}, "run_times": {"this_property": ["r²SCAN+SOC single point with band energies (20 atoms, 36 k-points, with a search for the band edges over many further k-points): 14 s on 16 vCPUs (Intel Xeon)."]}}